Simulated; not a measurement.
{"formula": "Sr4CuSn8", "space_group": "Pmm2", "property": "relaxed structure and formation energy", "method": {"name": "r²SCAN", "program": "dft", "known_error": "On alloys and other crystals with few anions or none in our tests, it missed measured formation enthalpies by 0.05 eV per atom and volumes by 1.5% on average. Its competing phases and elements may have used any of our builds. Put on one zero, their energies agreed within 0.13 meV per atom in nine of ten, but about one magnetic run in fifty ended in another state."}, "notes": ["A learned potential took the relaxation's first steps, and DFT finished it. No distortion of lower symmetry was looked for, except any that an order of spins or orbitals brings, so the crystal may be unstable against one.", "The values with spin–orbit coupling rest on a further run, with no atom moved. All the others leave it out.", "The hull is built from a list of measured and predicted phases of these elements, in the same method. Most of those were relaxed by a learned potential and then loosely by DFT, which in a few left the potential's cell as it was.", "In our tests the cohesive energies of 22 transition metals missed by 0.4 eV per atom on average, and a compound carries its elements' errors in proportion.", "The states at the Fermi level are averaged over about 0.1 eV.", "A label such as Sr1 counts that element's sites, in the structure's order.", "The formation energy is relative to fcc Sr (ferromagnetic in r²SCAN, unlike the real metal; the moments lower that metal by about 8 meV per Sr atom), fcc Cu and grey Sn.", "Our list of phases has no other structure of this formula, so none was compared.", "r²SCAN puts grey tin, the reference for Sn, about 0.1 eV per atom too far below white tin, the metal (against the real difference in Mehl et al., arXiv:2010.07168). So a metal's formation energy can be about 0.1 eV too high for each Sn atom, as our fit to measured intermetallics also finds, with a wide scatter. That changes its energy above the hull only where elemental Sn is a competing phase."], "values": {"formation_energy_eV_per_atom": -0.446, "energy_above_hull_meV_per_atom": 116, "cohesive_energy_eV_per_atom": 3.3, "band_gap_eV": 0.0, "states_at_fermi_level_per_eV_per_atom": 0.52, "unenhanced_sommerfeld_coefficient_mJ_per_K2_per_mol_of_atoms": 1.22, "density_g_per_cm3": 5.66, "volume_Å3_per_atom": 30.77, "magnetic_order": "none", "formation_energy_with_spin_orbit_eV_per_atom": -0.448, "band_gap_with_spin_orbit_eV": 0.0, "states_at_fermi_level_with_spin_orbit_per_eV_per_atom": 0.52, "dimensions_of_bonding": 3, "is_polar": true, "nearest_neighbours_Å": {"Cu–Sn": 2.6, "Sn–Sn": 2.82, "Sr–Cu": 3.39, "Sr–Sn": 3.4}, "neighbours": {"Sr1, Sr2 and Sr3": "10 Sn at 3.43 to 3.85 Å", "Sr4": "4 Cu at 3.39 Å and 10 Sn at 3.40 to 3.76 Å", "Cu": "5 Sn (1 at 2.60, 2 at 2.71 and 2 at 2.73 Å) and 4 Sr at 3.39 Å", "Sn1 and Sn8": "4 Sn at 3.13 Å and 4 Sr at 3.58 to 3.66 Å", "Sn2": "1 Cu at 2.60 Å, 2 Sn at 2.82 Å and 6 Sr (4 at 3.40 and 2 at 3.83 Å)", "Sn3": "2 Sn at 2.83 Å (104° apart) and 6 Sr (4 at 3.43 and 2 at 3.85 Å)", "Sn4 and Sn6": "2 Cu at 2.71 to 2.73 Å (108 to 110° apart), 4 Sn at 3.13 Å and 4 Sr at 3.53 to 3.66 Å", "Sn5 and Sn7": "2 Sn at 2.82 to 2.83 Å (104° apart) and 6 Sr at 3.43 to 3.84 Å"}, "lowest_mixture_of_other_formulas": [{"formula": "SrSn2", "space_group": "P6_3mc", "share_of_atoms": 0.692, "formation_energy_eV_per_atom": -0.604, "structure_is_by_analogy": true}, {"formula": "SrCuSn2", "space_group": "Cmcm", "share_of_atoms": 0.308, "formation_energy_eV_per_atom": -0.466, "structure_is_from": "the Materials Project"}], "energy_above_that_mixture_meV_per_atom": 116}, "structure": {"cell": {"a": 4.45, "b": 4.412, "c": 20.37}, "sites": [["Sr", "1a", 0, 0, 0], ["Sr", "1b", 0, 0.5, 0.5043], ["Sr", "1c", 0.5, 0, 0.2231], ["Sr", "1d", 0.5, 0.5, 0.7222], ["Cu", "1a", 0, 0, 0.7857], ["Sn", "1a", 0, 0, 0.3657], ["Sn", "1a", 0, 0, 0.6578], ["Sn", "1b", 0, 0.5, 0.1547], ["Sn", "1b", 0, 0.5, 0.8646], ["Sn", "1c", 0.5, 0, 0.573], ["Sn", "1c", 0.5, 0, 0.8615], ["Sn", "1d", 0.5, 0.5, 0.0687], ["Sn", "1d", 0.5, 0.5, 0.3624]], "relaxed_in": "r²SCAN", "before_relaxation": {"source": "a calculated one from the Alexandria database", "space_group": "Pmm2", "cell": {"a": 4.522, "b": 4.541, "c": 19.692}, "sites": [["Sr", "1a", 0, 0, 0], ["Sr", "1b", 0, 0.5, 0.4996], ["Sr", "1c", 0.5, 0, 0.2141], ["Sr", "1d", 0.5, 0.5, 0.7165], ["Cu", "1a", 0, 0, 0.7847], ["Sn", "1a", 0, 0, 0.3549], ["Sn", "1a", 0, 0, 0.6514], ["Sn", "1b", 0, 0.5, 0.153], ["Sn", "1b", 0, 0.5, 0.8635], ["Sn", "1c", 0.5, 0, 0.5614], ["Sn", "1c", 0.5, 0, 0.8618], ["Sn", "1d", 0.5, 0.5, 0.0614], ["Sn", "1d", 0.5, 0.5, 0.3588]]}}, "notes_on_the_results": {"notes": ["No lower state came from starting with parallel or opposed spins."]}, "run_times": {"relaxation_and_ground_state": ["The learned potential PET-MAD, first guess at the structure, which DFT may not use (13 atoms): 17 s on 4 vCPUs (AMD EPYC).", "r²SCAN single point, 7 runs (13 atoms): from 26 s (24 k-points, spin-polarised) to 98 s (80 k-points, spin-polarised, light settings) on 4 vCPUs (Intel Xeon), summing to 6.4 min.", "r²SCAN single point, 5 runs: from 23 s (13 atoms, 216 k-points) to 67 s (26 atoms, 56 k-points, spin-polarised, light settings) on 16 vCPUs (Intel Xeon), summing to 4.5 min.", "r²SCAN relaxation, 2 runs (13 atoms): 37 s (98 k-points, 8 steps) and 94 s (216 k-points, 6 steps) on 16 vCPUs (Intel Xeon).", "r²SCAN single point with band energies (13 atoms, 140 k-points, bands at 138 k-points): 56 s on 16 vCPUs (Intel Xeon).", "r²SCAN single point with density of states (13 atoms, 50 k-points, 400-point k-mesh for the density of states): 30 s on 16 vCPUs (Intel Xeon).", "r²SCAN+SOC single point with density of states (13 atoms, 50 k-points, 400-point k-mesh for the density of states): 1.9 min on 16 vCPUs (Intel Xeon).", "Together these used 3.1 vCPU-hours."]}}